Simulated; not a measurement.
{"formula": "Ti3WB4", "space_group": "Pm", "property": "surface energy and work function", "of": {"face": "(0 1 2)", "terminations": ["2 B, with TiW at 0.18 Å beneath it as cut", "2 B, with 2 Ti at 0.19 Å beneath it as cut"]}, "method": {"name": "r²SCAN on a slab", "program": "dft", "known_error": "In our r²SCAN tests, work functions were 0.2 eV too low on average and up to 0.7 (37 faces of 16 crystals), and five elements' mean surface energies within 21% of measurement; compounds' are untested."}, "notes": ["The surface stress is rough: in our test on one face of a metal, it went from 0.8 to 1.9 N/m with the mesh and the thickness.", "The cut breaks 23.2 Ti–B (2.32 to 2.38 Å), 20.6 Ti–Ti (2.83 to 3.26 Å), 12.9 Ti–W (2.84 to 3.23 Å), 7.7 W–B (2.32 to 2.34 Å), 5.1 B–B (1.82 Å) and 2.6 W–W (3.05 Å) bonds per nm², for the two new faces together.", "The slab's two sides differ, so its energy and stress are their means, and any pair of numbers is in the order of the terminations.", "The slab is bare and stoichiometric. A learned potential (PET-OMat) chose its cut and starting positions, from which r²SCAN relaxed it, with its middle held. A reconstruction may have been missed, and no other thickness was tried.", "The values leave out spin–orbit coupling."], "values": {"mean_surface_energy_J_per_m2": 3.16, "work_function_eV": [4.43, 4.32], "mean_tensile_surface_stress_averaged_over_directions_N_per_m": 3.2, "outer_atoms_move_out_from_slab_middle_A": [{"B": -0.08}, {"B": -0.12}]}, "structure": {"cell": {"a": 4.536, "b": 3.045, "c": 6.019, "beta": 90.39}, "sites": [["Ti", "1a", 0, 0, 0], ["Ti", "1a", 0.26, 0, 0.4964], ["Ti", "1b", 0.5042, 0.5, 0.849], ["W", "1b", 0.7563, 0.5, 0.3516], ["B", "1a", 0.479, 0, 0.1434], ["B", "1a", 0.7754, 0, 0.6415], ["B", "1b", 0.2756, 0.5, 0.204], ["B", "1b", 0.9809, 0.5, 0.7019]], "relaxed_in": "r²SCAN", "starting_structure": "a guess, made by putting other elements into another crystal's structure, and relaxing or resizing it with learned potentials", "slab": {"atoms": 40, "thickness_A": 10.7, "surface_cell": {"a": 4.54, "b": 8.56, "gamma": 90.3}}}, "ground_state": {"method": "r²SCAN", "program": "dft", "energy_above_hull_meV_per_atom": 0, "magnetic_order": "none"}, "run_times": {"this_property": ["The learned potential PET-OMat, first guess at the structure, which DFT may not use (8 atoms): 10 s on 4 vCPUs (AMD EPYC).", "The learned potential PET-OMat, screening and relaxations of candidate slabs, 3 runs (at most 112 atoms): from 44 s (1 face) to 2.4 min (15 faces) on 16 vCPUs (Intel Xeon), summing to 3.9 min.", "r²SCAN relaxation in a fixed cell, 5 runs (cell with vacuum): from 20 s (24 atoms, 72 k-points, 5 steps) to 2.0 min (48 atoms, 48 k-points, 7 steps) on 16 vCPUs, summing to 4.9 min.", "r²SCAN single point, 9 runs: from 10 s (8 atoms, 2,430 k-points) to 59 s (48 atoms, 108 k-points, cell with vacuum) on 16 vCPUs, summing to 4.6 min.", "Together these used 3.6 vCPU-hours.", "These runs were for 5 cuts of its faces together."]}}